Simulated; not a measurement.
{"formula": "MgHF3", "space_group": "P2_1/m", "property": "Bader charges", "method": {"name": "r²SCAN+rVV10, with Bader's analysis of the density", "program": "our DFT code", "known_error": "In our tests on over 100 crystals, our DFT code's and VASP's mean charges of an element differed by 0.01 e in the median, and by about 0.3 e at most, in perchlorates, where our DFT code's match a calculation with all the electrons."}, "notes": ["Sites are numbered by element in the order of the structure's list, and are given only where an element's atoms differ by 0.05 e or more.", "A Bader charge is not an oxidation state: in a salt it's usually smaller, and in an alloy it also counts how the atoms share the space.", "Our own script averages the atoms' charges, and gives any maximum of the density on a bond between two like atoms of a non-metal or metalloid to those atoms.", "The remaining notes are on the crystal's structure and ground state.", "The gap of a halide in r²SCAN+rVV10 is typically 25 to 35% too narrow, by our tests."], "structure": {"cell": {"a": 4.725, "b": 3.061, "c": 7.002, "beta": 83.26}, "sites": [["Mg", "2e", 0.0638, 0.25, 0.1793], ["H", "2e", 0.2699, 0.25, 0.4993], ["F", "2e", 0.1195, 0.25, 0.6712], ["F", "2e", 0.3583, 0.25, 0.3603], ["F", "2e", 0.785, 0.25, 0.9827]], "relaxed_in": "r²SCAN+rVV10", "starting_structure": "a calculated one from the Alexandria database"}, "values": {"mean_charges_e": {"Mg": 1.79, "H": 0.75, "F": -0.85}, "charges_of_unlike_sites_e": {"F1": -0.85, "F2": -0.8, "F3": -0.89}, "mean_basin_volumes_Å3": {"Mg": 4.6, "H": 0.8, "F": 15.0}}, "ground_state": {"method": "r²SCAN+rVV10", "program": "our DFT code", "energy_above_hull_meV_per_atom": 54, "magnetic_order": "none"}, "run_times": {"this_property": ["Our DFT code, r²SCAN+rVV10 single point with Bader charges (10 atoms, 384 k-points): 12 s on 4 vCPUs (Intel Xeon)."]}}